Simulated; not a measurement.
{"material": "amorphous SiO₂/largely crystalline HfO₂ with an oxide layer of 75% V and 25% Ge", "family": "dipole layers between amorphous silica and largely crystalline hafnia", "design": {"dopant": "Ge", "codopant": "V", "share": 75}, "added_cations_1e14_per_cm2": {"Ge": 1.81, "V": 5.44}, "method": "Learned potentials made this structure. NEP89 quenched the two films, and PET-MAD relaxed them, and then, with every mass set to 25 u, melted the middle of the stack at 5000 K, held it at 3200 K for 4.5 ps, cooled it to 1400 K in 9 ps and then to 100 K, and relaxed it. r²SCAN at 500 eV (PAW, Γ point, dipole correction) then relaxed it for up to 12 steps, towards 0.12 eV/Å. Atoms tagged 0 stayed where the potentials put them, and those tagged 2 moved as one body. The undoped stacks' and crystalline oxides' values were calculated beforehand in the DFT code, with the same PAW files. A threshold shift is the vacuum step of a blank, which is the same stack with a layer of HfO₂, less this stack's.", "check_against_measurements": "This method missed its check: for six elements, differences between mean shifts were 0.32 V off, where 0.25 was allowed and predicting no change gives 0.44. That supports a large change's direction, and not its size. The other quantities are unchecked. No measured shift was compared for Ge. No measured shift was compared for V.", "limits": "There is no silicon channel, gate metal or fixed charge, and the layer was put at the interface by hand. The potentials have no explicit long-range electrostatics. PET-MAD's energies favour large dipoles more than r²SCAN's do, so it probably exaggerates differences between layers. The slab's free faces can set its gap. The melt's height is fixed by an assumed volume for each oxide, which the added thickness mostly repeats.", "note": "This is one small glass. Its step scatters from glass to glass by 0.6 to 1.2 V, depending on the layer, so only the mean of many is a prediction. A state's shares are as the DFT code divides it among the atoms, and another division would give other shares.", "zero_of_the_shifts": "The blank only adds HfO₂ to HfO₂, which should shift nothing, yet its vacuum step lies 0.26 ± 0.05 V from that of the stack with no layer, for an unknown cause. So the zero of these shifts is unsure by about that much, and those from the blank were mostly more negative than the measured ones.", "threshold_shift_of_all_cells_V": {"mean": -0.283, "standard_error": 0.065, "cells": 126, "mean_from_the_stack_with_no_layer": -0.012}, "r2SCAN": {"vacuum_step_hafnia_less_silica_eV": -1.198, "slab_gap_eV": 2.256, "highest_filled_state_shares": {"O": 0.96, "Si": 0.0, "Hf": 0.04, "V": 0.0, "Ge": 0.0}, "lowest_empty_state_shares": {"O": 0.23, "Si": 0.01, "Hf": 0.03, "V": 0.74, "Ge": 0.0}, "threshold_shift_V": -0.224, "largest_force_left_eV_per_angstrom": 0.113, "dopants": {"Ge": {"effective_coordination_number": 3.98, "oxygen_bond_angstrom": 1.743, "share_of_its_oxygens_on_Si": 0.75, "share_of_its_oxygens_on_Hf": 0.0}, "V": {"effective_coordination_number": 3.83, "oxygen_bond_angstrom": 1.713, "share_of_its_oxygens_on_Si": 0.25, "share_of_its_oxygens_on_Hf": 0.58}}, "Si_O_Si_bridges": 41, "oxygens_on_one_Si": 14, "O_O_bonds": 0}, "structure_from_the_learned_potentials": {"cell_angstrom": [10.5, 10.5, 30.0], "elements": "O O Si O O O O O O Si Si O Si Si Si O O O Si O O O Si O O O Si Si O O Si O O O Si O Si O O Si O O O O O Si O Si O Si Si O O Si Si Si O O O O O Si O O O O Si Si O O O O Hf Hf O Hf O O Hf O Hf O O Hf Hf O Hf O Hf O O O O O O Hf O O O O O Hf O Hf O O Hf Hf O O Hf O O O O O O O O O Hf O O O O Hf O O Hf Hf Hf O O Hf O Hf Hf O O O O O Hf O V V O O O O O O V V V O O O O O V Ge O O O O O O Ge O O", "tags": "100001000111110101000100000111101001000111011101100111001001000100101010111212121111222121222211111122111121212122212122121122121111222222221122111111111111111111111111111", "positions_angstrom": [[5.384, 4.297, 10.256], [2.27, 1.735, 8.465], [4.449, 5.534, 6.267], [8.019, 7.15, 5.274], [8.524, 3.012, 6.499], [8.17, 4.17, 10.748], [5.318, 6.712, 5.526], [0.569, 9.319, 8.715], [6.514, 10.289, 7.765], [2.858, 0.779, 9.656], [1.666, 7.964, 13.842], [5.687, 8.565, 9.643], [9.672, 2.146, 12.793], [2.748, 10.082, 12.122], [6.81, 8.898, 8.582], [8.839, 0.768, 12.884], [5.598, 1.404, 5.902], [8.316, 9.063, 9.215], [6.651, 0.181, 6.167], [6.735, 7.722, 7.472], [9.37, 0.597, 7.918], [3.645, 9.005, 11.29], [8.494, 4.187, 7.612], [1.124, 5.967, 8.39], [9.398, 8.479, 6.965], [2.342, 7.92, 7.243], [1.857, 1.486, 6.877], [9.653, 3.694, 10.273], [4.089, 1.542, 10.414], [2.986, 7.298, 13.231], [8.576, 3.197, 15.287], [7.057, 4.287, 8.312], [3.628, 5.003, 12.521], [2.818, 5.676, 6.173], [5.484, 4.293, 8.657], [10.133, 2.989, 15.842], [4.62, 2.615, 6.4], [8.17, 0.663, 5.73], [8.886, 5.684, 7.195], [5.202, 8.566, 11.164], [10.044, 8.35, 20.414], [5.032, 7.018, 11.621], [1.88, 10.378, 6.645], [1.737, 9.493, 13.239], [0.42, 4.657, 10.585], [1.045, 6.043, 10.007], [4.791, 5.529, 7.862], [3.512, 6.477, 11.944], [6.263, 2.002, 11.661], [1.972, 9.331, 7.878], [1.638, 6.504, 6.924], [9.891, 2.391, 11.203], [1.742, 5.416, 18.782], [4.722, 4.272, 13.443], [9.27, 1.555, 6.595], [6.573, 7.714, 5.852], [10.444, 7.155, 10.453], [0.367, 1.914, 6.318], [4.869, 4.063, 5.667], [4.281, 2.761, 13.094], [4.868, 2.918, 8.001], [9.285, 6.987, 6.313], [3.149, 9.836, 8.87], [6.238, 4.527, 12.886], [9.59, 3.572, 8.64], [6.321, 9.27, 5.38], [4.659, 1.676, 11.96], [9.541, 9.507, 8.221], [1.922, 0.392, 10.962], [3.066, 2.214, 6.08], [2.482, 6.402, 10.677], [0.346, 6.641, 5.922], [3.399, 6.685, 19.252], [1.366, 4.632, 20.562], [8.124, 0.565, 19.177], [3.062, 0.589, 23.188], [6.482, 10.38, 21.037], [8.312, 9.681, 22.71], [4.603, 9.792, 20.397], [6.561, 7.276, 24.723], [8.317, 6.338, 20.478], [0.146, 3.021, 20.323], [2.978, 3.2, 20.648], [5.034, 3.994, 20.679], [10.062, 5.837, 23.2], [3.058, 4.463, 24.673], [8.315, 3.172, 24.296], [8.471, 5.352, 18.807], [4.813, 8.424, 24.294], [10.132, 5.694, 21.084], [1.313, 6.953, 22.907], [4.811, 1.707, 22.903], [4.812, 6.955, 22.905], [3.06, 9.713, 24.656], [4.8, 0.581, 15.718], [8.622, 2.337, 20.137], [8.732, 3.193, 13.659], [8.817, 2.628, 18.202], [7.762, 1.894, 15.85], [4.717, 4.643, 14.992], [10.06, 7.275, 24.722], [3.062, 5.836, 23.2], [2.158, 1.988, 18.385], [3.727, 1.49, 17.32], [4.462, 0.269, 18.709], [9.771, 0.73, 21.061], [6.561, 5.839, 23.197], [4.977, 4.9, 16.921], [10.066, 2.022, 24.716], [4.866, 3.015, 17.466], [8.312, 8.427, 24.294], [2.715, 8.393, 20.386], [8.317, 4.431, 22.717], [1.316, 1.707, 22.898], [1.308, 9.678, 22.709], [6.712, 2.946, 20.471], [6.564, 9.719, 24.666], [3.138, 0.504, 21.094], [4.818, 9.68, 22.71], [10.067, 4.465, 24.674], [1.672, 1.587, 20.181], [3.062, 2.019, 24.723], [6.56, 5.658, 21.098], [6.234, 9.606, 11.886], [4.808, 4.429, 22.717], [4.812, 3.172, 24.298], [8.434, 7.502, 17.017], [6.563, 4.466, 24.668], [1.562, 6.236, 16.687], [6.552, 8.058, 17.832], [8.414, 9.715, 20.611], [4.732, 5.129, 19.108], [8.311, 6.956, 22.905], [10.064, 0.588, 23.19], [6.562, 2.025, 24.719], [1.312, 8.422, 24.294], [6.562, 0.59, 23.191], [3.065, 7.273, 24.726], [10.062, 9.717, 24.665], [8.314, 1.706, 22.903], [6.455, 6.142, 17.303], [10.145, 5.615, 16.781], [1.315, 3.171, 24.296], [1.312, 4.427, 22.714], [8.517, 5.81, 17.108], [9.629, 7.29, 12.036], [7.607, 8.061, 19.661], [3.96, 0.442, 12.768], [5.409, 8.487, 16.138], [9.765, 0.389, 16.968], [4.978, 8.076, 19.172], [0.656, 2.314, 13.494], [1.122, 8.685, 19.659], [8.431, 1.102, 17.375], [6.047, 9.979, 15.717], [1.603, 7.75, 15.425], [1.414, 7.805, 18.226], [8.564, 6.177, 12.343], [7.918, 4.553, 15.888], [1.081, 10.278, 19.269], [1.189, 2.979, 15.082], [6.631, 3.745, 11.392], [8.876, 8.834, 12.15], [0.366, 7.176, 13.269], [3.078, 5.776, 21.065], [2.283, 1.925, 15.738], [1.744, 4.584, 15.387], [7.063, 10.076, 17.155], [7.719, 9.958, 12.749], [7.103, 9.787, 14.362], [3.543, 6.288, 17.147]]}, "structure_after_r2SCAN": {"cell_angstrom": [10.5, 10.5, 30.0], "elements": "O O Si O O O O O O Si Si O Si Si Si O O O Si O O O Si O O O Si Si O O Si O O O Si O Si O O Si O O O O O Si O Si O Si Si O O Si Si Si O O O O O Si O O O O Si Si O O O O Hf Hf O Hf O O Hf O Hf O O Hf Hf O Hf O Hf O O O O O O Hf O O O O O Hf O Hf O O Hf Hf O O Hf O O O O O O O O O Hf O O O O Hf O O Hf Hf Hf O O Hf O Hf Hf O O O O O Hf O V V O O O O O O V V V O O O O O V Ge O O O O O O Ge O O", "tags": "100001000111110101000100000111101001000111011101100111001001000100101010111212121111222121222211111122111121212122212122121122121111222222221122111111111111111111111111111", "positions_angstrom": [[5.376, 4.294, 10.258], [2.27, 1.735, 8.465], [4.449, 5.534, 6.267], [8.019, 7.15, 5.274], [8.524, 3.012, 6.499], [8.158, 4.148, 10.754], [5.318, 6.712, 5.526], [0.569, 9.319, 8.715], [6.514, 10.289, 7.765], [2.857, 0.774, 9.652], [1.653, 7.972, 13.869], [5.68, 8.55, 9.636], [9.63, 2.078, 12.759], [2.736, 10.077, 12.121], [6.81, 8.898, 8.582], [8.819, 0.687, 12.856], [5.598, 1.404, 5.902], [8.314, 9.062, 9.212], [6.651, 0.181, 6.167], [6.735, 7.722, 7.472], [9.37, 0.597, 7.918], [3.603, 8.981, 11.279], [8.494, 4.187, 7.612], [1.124, 5.967, 8.39], [9.398, 8.479, 6.965], [2.342, 7.92, 7.243], [1.857, 1.486, 6.877], [9.637, 3.674, 10.273], [4.109, 1.507, 10.392], [2.967, 7.293, 13.255], [8.527, 3.064, 15.268], [7.057, 4.287, 8.312], [3.612, 5.004, 12.566], [2.818, 5.676, 6.173], [5.484, 4.293, 8.657], [10.087, 2.868, 15.816], [4.62, 2.615, 6.4], [8.17, 0.663, 5.73], [8.886, 5.684, 7.195], [5.162, 8.553, 11.146], [9.902, 8.141, 20.392], [5.006, 7.012, 11.628], [1.88, 10.378, 6.645], [1.739, 9.499, 13.261], [0.419, 4.62, 10.583], [1.04, 6.012, 10.009], [4.791, 5.529, 7.862], [3.491, 6.467, 11.969], [6.276, 1.979, 11.655], [1.972, 9.331, 7.878], [1.638, 6.504, 6.924], [9.856, 2.347, 11.176], [1.616, 5.215, 18.733], [4.707, 4.231, 13.445], [9.27, 1.555, 6.595], [6.573, 7.714, 5.852], [10.433, 7.118, 10.458], [0.367, 1.914, 6.318], [4.869, 4.063, 5.667], [4.257, 2.74, 13.035], [4.868, 2.918, 8.001], [9.285, 6.987, 6.313], [3.149, 9.836, 8.87], [6.219, 4.504, 12.889], [9.59, 3.572, 8.64], [6.321, 9.27, 5.38], [4.67, 1.643, 11.935], [9.541, 9.507, 8.221], [1.919, 0.4, 10.963], [3.066, 2.214, 6.08], [2.464, 6.37, 10.7], [0.346, 6.641, 5.922], [3.251, 6.518, 19.246], [1.216, 4.445, 20.513], [7.983, 0.401, 19.144], [2.92, 0.359, 23.158], [6.351, 10.194, 21.006], [8.17, 9.451, 22.679], [4.481, 9.6, 20.367], [6.419, 7.046, 24.692], [8.184, 6.168, 20.454], [0.035, 2.81, 20.261], [2.853, 3.01, 20.588], [4.915, 3.814, 20.64], [9.92, 5.607, 23.169], [2.916, 4.233, 24.642], [8.173, 2.942, 24.265], [8.384, 5.202, 18.773], [4.671, 8.194, 24.263], [9.99, 5.486, 21.049], [1.171, 6.723, 22.876], [4.668, 1.478, 22.872], [4.67, 6.725, 22.874], [2.918, 9.483, 24.626], [4.737, 0.424, 15.667], [8.496, 2.15, 20.106], [8.681, 3.101, 13.637], [8.685, 2.477, 18.177], [7.706, 1.761, 15.811], [4.691, 4.512, 15.009], [9.918, 7.045, 24.692], [2.92, 5.606, 23.169], [2.06, 1.736, 18.322], [3.654, 1.295, 17.278], [4.377, 0.069, 18.671], [9.611, 0.525, 21.044], [6.419, 5.609, 23.166], [4.872, 4.73, 16.95], [9.924, 1.792, 24.685], [4.756, 2.834, 17.488], [8.17, 8.197, 24.264], [2.598, 8.209, 20.437], [8.175, 4.201, 22.686], [1.174, 1.477, 22.867], [1.165, 9.449, 22.678], [6.583, 2.761, 20.43], [6.422, 9.489, 24.635], [3.019, 0.305, 21.059], [4.675, 9.45, 22.68], [9.925, 4.235, 24.643], [1.588, 1.414, 20.131], [2.92, 1.789, 24.692], [6.433, 5.459, 21.059], [6.169, 9.612, 11.876], [4.666, 4.199, 22.686], [4.669, 2.942, 24.267], [8.303, 7.363, 16.992], [6.42, 4.236, 24.637], [1.476, 6.151, 16.657], [6.413, 7.886, 17.798], [8.268, 9.533, 20.58], [4.599, 4.972, 19.09], [8.168, 6.726, 22.875], [9.922, 0.358, 23.159], [6.42, 1.795, 24.688], [1.17, 8.193, 24.263], [6.42, 0.36, 23.16], [2.922, 7.043, 24.695], [9.919, 9.487, 24.634], [8.171, 1.477, 22.872], [6.348, 5.973, 17.315], [10.066, 5.502, 16.756], [1.173, 2.942, 24.265], [1.17, 4.198, 22.684], [8.433, 5.672, 17.086], [9.618, 7.253, 12.035], [7.473, 7.88, 19.626], [3.97, 0.415, 12.753], [5.338, 8.315, 16.062], [9.676, 0.247, 16.989], [4.842, 7.894, 19.144], [0.611, 2.236, 13.46], [1.009, 8.496, 19.724], [8.321, 0.949, 17.356], [5.98, 9.814, 15.666], [1.571, 7.731, 15.451], [1.382, 7.62, 18.281], [8.625, 6.078, 12.363], [7.859, 4.416, 15.87], [0.943, 10.075, 19.308], [1.139, 2.902, 15.042], [6.616, 3.728, 11.393], [8.769, 8.751, 12.084], [0.346, 7.209, 13.276], [2.92, 5.585, 21.035], [2.242, 1.862, 15.692], [1.662, 4.515, 15.328], [6.96, 9.916, 17.117], [7.669, 9.906, 12.727], [7.097, 9.655, 14.346], [3.432, 6.111, 17.128]]}, "run_times": ["melt and quench of 2 cells with the learned potential PET-MAD, 64 runs (171 atoms): 2,425 to 5,981 s each on 4 vCPUs (AMD EPYC, Intel Xeon).", "r²SCAN relaxation, 128 runs (171 atoms): 120 to 1,253 s each on 16 vCPUs (AMD EPYC, Intel Xeon).", "HSE06 single point, 4 runs (171 atoms): 640 to 1,909 s each on 16 vCPUs (AMD EPYC, Intel Xeon)."]}